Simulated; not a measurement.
{"formula": "Sc3Ni3Zn", "space_group": "Cmcm", "property": "optical response and colour of a metal", "method": {"name": "r²SCAN", "program": "dft", "known_error": "In our tests on 21 metals, its reflectance near 633 nm missed the measured one by 4 percentage points in the median, but by 19 to 28 in copper, TiN and AuAl₂, and in an earlier test by 38 in VN."}, "notes": ["The spectrum is that of independent particles, without local fields or spin–orbit coupling. The free electrons' damping isn't calculated, but taken as 0.1 eV. The transitions between bands are smeared by 0.1 eV, and their lifetimes, which would smooth peaks and dips, are left out.", "A reflectance is a flat surface's at normal incidence, and the colour is that of its mirror reflection in daylight. They and ε are means over polarisations. The film is free-standing and has that mean ε, and the sunlight is AM1.5G. The sphere is far smaller than the wavelength, and a value for a range is a mean over photon energy.", "The lowest plasmon is taken as the first energy at which ε₁ rises through zero with an ε₂ under 2, or under 5 if that zero is sharp. The strongest peak of energy loss can lie far higher. Over 8 eV ε₁ often grazes zero, so the plasmon can be many eV wide, and another zero could have counted. Its energy hasn't been tested against measurement."], "structure": {"cell": {"a": 4.033, "b": 9.132, "c": 12.127}, "sites": [["Sc", "4c", 0, 0.0191, 0.25], ["Sc", "8f", 0, 0.301, 0.1047], ["Ni", "4c", 0, 0.7347, 0.25], ["Ni", "8f", 0, 0.4102, 0.592], ["Zn", "4a", 0, 0, 0]], "relaxed_in": "r²SCAN", "starting_structure": "a calculated one from the Alexandria database"}, "values": {"unscreened_plasma_energy_of_free_electrons_eV": 3.42, "least_unscreened_plasma_energy_over_polarisations_eV": 2.23, "polarisation_of_plasmon_and_onset": "along a", "lowest_plasmon_eV": 13.56, "interband_onset_eV": null, "reflectance_percent": {"450 nm": 52, "550 nm": 52, "633 nm": 54, "650 nm": 54}, "permittivity_at_633_nm": {"ε1": -1.5, "ε2": 19}, "interband_ε2": {"0.5 eV": 66, "0.75 eV": 50, "1 eV": 42, "1.25 eV": 33, "1.5 eV": 23, "2 eV": 18, "3 eV": 13, "5 eV": 6.3}, "plasmonic_quality_−ε1/ε2_at_633_nm": 0.08, "colour_CIELAB": {"L*": 77, "a*": 1, "b*": 1, "C*": 1}, "sunlight_absorbed_by_an_opaque_piece_percent": 40, "daylight_through_a_10_nm_film_percent": 25, "width_of_hyperbolic_range_eV": 0.0, "absorption_of_a_small_sphere_in_water_um2_per_um3": {"400 to 700 nm": 17, "700 to 1350 nm": 5.5}, "mean_interband_ε2_from_800_to_2500_nm": 41}, "ground_state": {"method": "r²SCAN", "program": "dft", "energy_above_hull_meV_per_atom": 23, "magnetic_order": "none"}, "notes_on_the_results": {"notes": ["The free electrons' plasma energy is 3.42 eV (5.0 along a, 2.3 along b and 2.2 along c). The plasmon is given for light polarised along a, where the crystal conducts best. That polarisation's ε₁ first rises through zero at 2.12 eV, but with an ε₂ of 10 that is too damped to count as a plasmon. The lowest zero that is sharp, or has little loss, is the plasmon at 13.56 eV.", "For light polarised along a, the ε₂ of the transitions between bands is already over 1 at 0.3 eV, the lowest energy that is looked at, so no onset is given. A clear window, in which it stays under 1 just above the plasmon, is looked for only where the plasmon lies under 5 eV.", "At 633 nm, by axis, ε is −2.1 + 11i along a, 1.2 + 23i along b and −3.6 + 22i along c. Depending on the polarisation, it reflects 48% along a, 55% along b and 58% along c, a contrast of 10 points.", "The absorption of a small sphere of it in water has no strong, clear peak between 0.5 and 5 eV, but rises to 81 μm² per μm³ by 5 eV. The sphere's plasmon needs ε₁ near −3.5 and a small ε₂.", "From 0.3 eV, the lowest energy that is looked at, to 1.24 eV, ε₁ is negative for one polarisation and positive for another, and that is the widest of several such stretches. But to count as hyperbolic it has to be larger in size than ε₂ in both, and no such range is 0.05 eV wide. Within that stretch it comes nearest at 0.60 eV, where ε is −69 + 47i along a, 25 + 56i along b and 0.85 + 86i along c."]}, "run_times": {"this_property": ["r²SCAN single point with independent-particle optics (14 atoms, 288 k-points, 144-point k-mesh for the optics, 230 bands, k·p interpolation between the k-points): 2.2 min on 4 vCPUs (Intel Xeon)."]}}